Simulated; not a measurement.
{"series": "Capture at the levels of As_Si–v_Si in α-quartz SiO₂", "what_changes": "the charge", "about": "These values are gathered from the members' own records, and the series may have further members that aren't given here. A pair of members is compared in the methods that have both. The methods disagree on it if two put it in opposite orders, each by more than any stated margin, and it's otherwise too close to tell if one is within that margin. Signs are counted likewise. A percentage is null where the mean size is within the margin. Agreement between methods doesn't show that they're right.", "quantities": [{"quantity": "the level above the valence band, in eV", "methods_and_checks": ["DFT, in supercells of 120 to 224 sites, with the screened hybrid HSE06, r²SCAN with 1/ε∞ of exact exchange (DD-r²SCAN), the middle-range hybrid HISS and plain r²SCAN. Each has its own band edges and its own curves, along the line between the two charges' minima. A small v is a vacancy. HSE06's levels passed their lab check, missing 55 measured ones, mostly in Si, Ge and GaN, by 0.13 eV on average (10% of the gap), while HISS's and r²SCAN's failed it. HSE06's differences within a host missed by 0.14 eV, nearly their own mean size, its only three in oxides were about 0.4 eV too shallow, and no gate oxide or silicon nitride was checked."], "members": [{"member": "(+1/0)", "note": "Its own record has further notes.", "HSE06": 2.51, "DD-r²SCAN": 4.17, "HISS": 3.12, "r²SCAN": 1.63}, {"member": "(-1/-2)", "note": "-2 is never the stable charge. Its own record has further notes.", "HSE06": 5.25, "r²SCAN": 4.07}], "agreement": {"margin": 0.03, "all methods": {"on_each_member's_sign": {"disagree": 0}, "on_each_pair's_order": {"disagree": 0}}, "r²SCAN against HSE06": {"on_each_member's_sign": {"disagree": 0}, "on_each_pair's_order": {"disagree": 0}, "mean_difference": -1.03, "mean_absolute_difference_as_percent_of_the_mean_size": 26.5, "mean_absolute_difference_in_changes_between_members_as_percent_of_their_mean_size": 10.9}}}, {"quantity": "the mean of the two charges' relaxation energies, in eV", "methods_and_checks": ["DFT, in supercells of 120 to 224 sites, with the screened hybrid HSE06, r²SCAN with 1/ε∞ of exact exchange (DD-r²SCAN), the middle-range hybrid HISS and plain r²SCAN. Each has its own band edges and its own curves, along the line between the two charges' minima. A small v is a vacancy. These missed their lab check: 20 in HSE06, mostly in GaN, were too large by 0.17 eV on average (53% of their mean), as an offset and not a factor, though changes within a host were good to 28%."], "members": [{"member": "(+1/0)", "note": "Its own record has further notes. In r²SCAN the relaxation energy of As_Si–v_Si(+1) is from a calculated point that the curves leave out, where the carrier has partly spread.", "HSE06": 3.34, "DD-r²SCAN": 3.67, "HISS": 3.58}, {"member": "(-1/-2)", "note": "-2 is never the stable charge. Its own record has further notes. HSE06's rests on an extended curve.", "HSE06": 3.8, "r²SCAN": 3.18}]}, {"quantity": "the classical barrier to capturing an electron, in eV, where the level is in the gap and the curves give one under 2.5", "methods_and_checks": ["DFT, in supercells of 120 to 224 sites, with the screened hybrid HSE06, r²SCAN with 1/ε∞ of exact exchange (DD-r²SCAN), the middle-range hybrid HISS and plain r²SCAN. Each has its own band edges and its own curves, along the line between the two charges' minima. A small v is a vacancy. These missed their lab check: half of 16 in HSE06 were 0.12 to 2.3 eV where the measured activation energy is under 0.09, so a high one doesn't show that the real capture is slow."], "members": [{"member": "(+1/0)", "note": "Its own record has further notes."}, {"member": "(-1/-2)", "note": "-2 is never the stable charge. Its own record has further notes."}]}]}